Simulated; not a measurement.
{"formula": "TiVCr", "space_group": "Imma", "property": "orbital make-up of the electronic states", "method": {"name": "r²SCAN, with Löwdin's projections of the states", "program": "our DFT code", "known_error": "In our tests on 61 crystals, our DFT code and VASP agreed within 0.05 eV on a centre and 1 point on a share nine times in ten, but another choice of orbitals often changes a share by 10 to 60% of itself, and typically moves a centre by 0.1 eV, or by 0.3 for an early metal's d and 0.7 for a metal's p."}, "notes": ["Our DFT code projects the states on free atoms' orbitals, made orthogonal by Löwdin's method, and our own script averages over energy, so counts and shares are approximate.", "A shell's centre is the mean energy of the middle 80% of its filled states, over all its element's atoms, and its marks are the means around their 10% and 90% points. Its count includes its share of the bonds, so a formally empty shell has one too.", "Energies are from the Fermi level, and states are counted down to −17 eV. A shell may have gaps between its marks, so its centre is a mean and needn't be a level. Weight in a distant band can pull a mark far out, and the centre too.", "Densities of states are of both spins, and are converged to about 5%, except beside narrow peaks and in dips. Those at the Fermi level are averaged over about 0.1 eV, so beside a steep edge they take in its tail.", "The rest of the states lies in shells that aren't named, such as most elements' outer s, or in no orbital, as between the atoms. Most metals' empty p shells aren't projected on, so their neighbours' counts and shares take in part of that weight.", "The remaining notes are on the crystal's structure and ground state.", "r²SCAN puts the magnetic metals Cr, Fe and Co too low in energy beside many of their compounds, so one that has been made can seem unstable, most of all where that element is among its competing phases."], "structure": {"cell": {"a": 4.793, "b": 5.097, "c": 6.865}, "sites": [["Ti", "4e", 0, 0.25, 0.6232], ["V", "4a", 0, 0, 0], ["Cr", "4c", 0.25, 0.25, 0.25]], "relaxed_in": "r²SCAN", "starting_structure": "a calculated one from the Alexandria database"}, "values": {"filled_shells": {"Ti 3d": {"electrons_per_atom": 2.8, "centre_eV": -0.95, "lower_mark_eV": -2.7, "upper_mark_eV": -0.1}, "V 3d": {"electrons_per_atom": 4.0, "centre_eV": -1.25, "lower_mark_eV": -2.8, "upper_mark_eV": -0.2}, "Cr 3d": {"electrons_per_atom": 5.3, "centre_eV": -1.33, "lower_mark_eV": -2.8, "upper_mark_eV": -0.3}}, "states_at_the_fermi_level_per_eV_per_atom": 1.34, "mean_states_per_eV_per_atom_in_ranges_from_the_fermi_level": {"−1.5 to 0 eV": 1.93, "−0.3 to 0 eV": 2.16, "0 to 0.3 eV": 0.69, "0 to 1.5 eV": 0.74}, "shares_at_the_fermi_level_percent": {"Ti 3d": 37, "V 3d": 28, "Cr 3d": 19, "the rest": 15}, "states_at_the_fermi_level_per_eV_per_atom_of_its_element": {"Ti 3d": 1.5, "V 3d": 1.14, "Cr 3d": 0.75}}, "ground_state": {"method": "r²SCAN", "program": "our DFT code", "energy_above_hull_meV_per_atom": 77, "magnetic_order": "none"}, "notes_on_the_results": {"notes": ["Within 1.5 eV of the Fermi level the density of states, per eV and atom and averaged over about 0.1 eV, is highest (2.59) at −0.45 eV. It stays above half of that from −1.38 to +0.03 eV. Within 1.5 eV of the Fermi level it is lowest (0.38) at +0.30 eV."]}, "run_times": {"this_property": ["Our DFT code, r²SCAN single point with density of states (6 atoms, 9×9×9 k-mesh, 17×17×17 k-mesh for the density of states): 14 s on 16 vCPUs (AMD EPYC)."]}}